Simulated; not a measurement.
{"formula": "La3Os2O10", "space_group": "C2/m", "property": "electric field gradients and quadrupole couplings", "method": {"name": "r²SCAN", "program": "dft", "known_error": "These runs use the DFT code's usual PAW data, as the ground state did."}, "notes": ["The gradients are for atoms at rest. Vzz is the tensor's principal value of largest size. A coupling is the size of eQVzz/h, for the isotope's tabulated quadrupole moment Q (Stone, IAEA, INDC(NDS)-0833, 2021). A site's number counts its element's sites in the structure's order.", "Spin–orbit coupling is left out, which can move the gradients at and beside Os. In our tests it moved some heavy elements' by next to nothing, and Bi's in Bi₂Se₃ by over half.", "We haven't compared a gradient at Os with measurement, so the known error doesn't cover it.", "The gradient at Os depends on how its open d shell is filled, which spin–orbit coupling, left out here, can change. In our tests on four salts of Fe with nearly degenerate d orbitals, the splittings were mostly 1.6 to 3 times too large.", "The remaining notes are on the crystal's structure and ground state.", "The magnetic orders were compared without spin–orbit coupling, which is strong on Os, and can change which is lowest.", "r²SCAN can choose the wrong magnetic order, or give one to a crystal that really has none."], "caution": "Some of these results are doubtful; see the notes after them.", "values": {"sites": {"La1": {"Vzz_1e21_V_per_m2": 14.9, "asymmetry": 0.29, "isotope": "139La", "quadrupole_coupling_size_MHz": 74.1, "highest_NQR_line_MHz": 15.8}, "La2": {"Vzz_1e21_V_per_m2": -18.6, "asymmetry": 0.44, "isotope": "139La", "quadrupole_coupling_size_MHz": 92.7, "highest_NQR_line_MHz": 19.5}, "Os": {"Vzz_1e21_V_per_m2": 25.5, "asymmetry": 0.04, "isotope": "189Os", "quadrupole_coupling_size_MHz": 530, "highest_NQR_line_MHz": 265}, "O1": {"Vzz_1e21_V_per_m2": 7.21, "asymmetry": 0.63, "isotope": "17O", "quadrupole_coupling_size_MHz": 4.46, "highest_NQR_line_MHz": 1.26}, "O2": {"Vzz_1e21_V_per_m2": 8.1, "asymmetry": 0.06, "isotope": "17O", "quadrupole_coupling_size_MHz": 5.01, "highest_NQR_line_MHz": 1.5}, "O3": {"Vzz_1e21_V_per_m2": -8.48, "asymmetry": 0.2, "isotope": "17O", "quadrupole_coupling_size_MHz": 5.25, "highest_NQR_line_MHz": 1.56}, "O4": {"Vzz_1e21_V_per_m2": 4.33, "asymmetry": 0.96, "isotope": "17O", "quadrupole_coupling_size_MHz": 2.68, "highest_NQR_line_MHz": 0.713}}}, "structure": {"cell": {"a": 7.908, "b": 7.972, "c": 6.967, "beta": 115.77}, "sites": [["La", "2a", 0, 0, 0], ["La", "4h", 0, 0.2576, 0.5], ["Os", "4i", 0.3674, 0, 0.8232], ["O", "4i", 0.0974, 0, 0.7174], ["O", "4i", 0.3255, 0, 0.5258], ["O", "4i", 0.3587, 0, 0.1033], ["O", "8j", 0.1383, 0.263, 0.2113]], "relaxed_in": "r²SCAN", "starting_structure": "a measured one from the Crystallography Open Database"}, "ground_state": {"method": "r²SCAN", "program": "dft", "energy_above_hull_meV_per_atom": 0, "magnetic_order": "antiferromagnetic"}, "notes_on_the_results": {"notes": ["Among the atoms of Os, Vzz lies along 2 different directions.", "By Löwdin's projections in the DFT code, Os's d orbitals hold 5.71 electrons, and dxy + dx²−y² − (dxz + dyz)/2 − dz² is +0.22, with z along the axis of Vzz. These counts move charge from anions to cations, so they compare only between sites with like neighbours, and to about 0.03 electron. A positive imbalance makes Vzz more positive, but uneven p orbitals, which aren't counted, often outweigh it.", "The gradients are those of the magnetic state, whose order, uneven filling of the orbitals or slight distortion can give a site a gradient or an asymmetry that the structure's symmetry forbids. Where it makes a site's atoms differ, the largest is given. Vzz runs from −20.7 to +25.5 at Os, from −8.48 to −6.22 at O3 and from +4.05 to +4.33 at O4. An NQR line leaves out the hyperfine field of that order, which would split it.", "Where the asymmetry is near 1, Vzz's sign and axis say little.", "The remaining notes are on the crystal's structure and ground state.", "In its magnetic order, a distortion shifts atoms by up to 0.03 Å, which is averaged out in the structure that is given.", "Without a U, the gap in r²SCAN of a compound with moments on an open d shell can be several times too narrow."]}, "run_times": {"this_property": ["r²SCAN single point with electric field gradients (30 atoms, 256 k-points, spin-polarised): 11 min on 16 vCPUs (Intel Xeon).", "r²SCAN single point (30 atoms, 256 k-points, spin-polarised): 9.0 min on 16 vCPUs (AMD EPYC).", "Together these used 5.3 vCPU-hours."]}}